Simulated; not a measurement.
{"material": "amorphous Hf₀.₈Y₀.₂O₁.₃₈N₀.₃₅ on GaN", "family": "amorphous insulators on GaN and silicon carbide", "design": {"channel": "GaN", "host": "Hf", "guest": "Y", "share": 0.2, "nitrogen": 0.2}, "what": "one periodic stack of amorphous Hf₀.₈Y₀.₂O₁.₃₈N₀.₃₅ and GaN(0001), with two interfaces", "formula": "Ga120Hf32Y8H18N136O61", "method": "Quenched from the melt with the learned potential PET-MAD, and partly relaxed in r²SCAN with the channel's inner planes held. The barriers use this stack's line-up, HSE06 edges for the channel, and dielectric-dependent PBE0 edges for the vibrating glass. The channel is two mirrored halves, whose backs are capped with hydrogen and face each other across a gap.", "check_against_measurements": {"summary": "Barriers for holes were compared with 18 photoemission values from three groups, mostly of simple oxides on GaN. A change of insulator within one group's values was 0.63 eV off, against 1.03 eV for predicting no change, but among the metal oxides alone it was hardly better than predicting no change. Barriers for electrons failed the same check (1.6 eV off, no better than no change), and oxynitrides, the interface's own dipole and the other properties are unchecked.", "properties": {"barrier for holes": {"bar": "missed, with an error in a change of 0.63 eV, where 0.5 was allowed and predicting no change gives 1.03", "least_change_taken_as_resolved": "0.65 eV"}}, "failed": {"barrier for electrons": "an error in a change of 1.63 eV, against a bar of 0.50 and 1.60 for predicting no change"}}, "known_limit": "Against 12 measured cases on GaN and SiC, ten of this method's conduction edges were within about 0.8 eV, as often high as low. MgO's was about 3 eV too low, and that of an oxide of Al and Ti 1.5 eV too high. So a change in the barrier for electrons between insulators was no better than predicting none.", "caveats": ["By our own rule, a cell is partly crystallised if its cations' strongest Bragg peak is over half a perfect crystal's. Glassy ones have 0.15 to 0.4 of it, and some lie between.", "The hybrid's gaps of these glasses can miss those of real films by about 2 eV either way. Silica's is 9.9 eV against a measured 8.9 (Afanas'ev and Stesmans, 2000), and MgO's barriers on GaN are 2.3 eV for holes and 0.1 for electrons, against a measured 1.2 and 2.8 (Supardan and colleagues, 2019)."], "against_photoemission": "This very pair wasn't compared. In the check's HfO₂ on GaN, the barrier for holes is 0.31 eV above the median of 2 series of measurements (whose values span 1.3 eV). Nitrogen moves the valence edge, and this design may miss by another amount.", "quench_ps": 13.8, "partly_crystallised": false, "strongest_bragg_peak_of_the_cations": 0.367, "barriers_ev": {"electrons": 1.516, "holes": 0.094}, "r2scan_gap_at_one_k_point_ev": 1.775, "largest_force_left_ev_angstrom": 0.088, "structure_from_learned_potential": {"lattice_angstrom": [[9.567, 5.524, 0.0], [-9.567, 5.524, 0.0], [0.0, 0.0, 47.031]], "sites_fractional": [["Ga", 0.9934, 0.4972, 0.5988], ["Ga", 0.1655, 0.8291, 0.5983], ["Ga", 0.0037, 0.0041, 0.5938], ["Ga", 0.1687, 0.3368, 0.5971], ["Ga", 0.3341, 0.667, 0.5979], ["Ga", 0.3298, 0.1633, 0.5926], ["Ga", 0.4987, 0.502, 0.5921], ["Ga", 0.665, 0.8343, 0.596], ["Ga", 0.4939, 0.0, 0.5958], ["Ga", 0.6601, 0.3301, 0.5982], ["Ga", 0.8246, 0.6627, 0.5944], ["Ga", 0.8278, 0.1615, 0.6012], ["N", 0.1628, 0.6617, 0.5843], ["N", 0.3261, 0.9927, 0.5818], ["N", 0.167, 0.1721, 0.5814], ["N", 0.33, 0.5011, 0.5819], ["N", 0.4982, 0.8345, 0.5832], ["N", 0.4981, 0.3322, 0.5819], ["N", 0.6657, 0.6712, 0.581], ["N", 0.8334, 0.0021, 0.5832], ["N", 0.6649, 0.166, 0.5839], ["N", 0.8279, 0.4958, 0.5831], ["N", 0.999, 0.8311, 0.584], ["N", 0.9962, 0.3305, 0.5859], ["Ga", 0.166, 0.6656, 0.5423], ["Ga", 0.3323, 0.9978, 0.5407], ["Ga", 0.1667, 0.1682, 0.5404], ["Ga", 0.3319, 0.5002, 0.5409], ["Ga", 0.4995, 0.8331, 0.5415], ["Ga", 0.501, 0.3332, 0.5406], ["Ga", 0.6672, 0.6683, 0.5401], ["Ga", 0.8328, 0.0011, 0.5416], ["Ga", 0.6673, 0.1668, 0.5422], ["Ga", 0.8328, 0.4986, 0.5416], ["Ga", 0.0008, 0.8329, 0.5415], ["Ga", 0.9988, 0.3325, 0.5428], ["N", 0.0, 0.5, 0.5277], ["N", 0.1667, 0.8333, 0.5277], ["N", 0.0, 0.0, 0.5277], ["N", 0.1667, 0.3333, 0.5277], ["N", 0.3333, 0.6667, 0.5277], ["N", 0.3333, 0.1667, 0.5277], ["N", 0.5, 0.5, 0.5277], ["N", 0.6667, 0.8333, 0.5277], ["N", 0.5, 0.0, 0.5277], ["N", 0.6667, 0.3333, 0.5277], ["N", 0.8333, 0.6667, 0.5277], ["N", 0.8333, 0.1667, 0.5277], ["Ga", 0.0, 0.5, 0.4861], ["Ga", 0.1667, 0.8333, 0.4861], ["Ga", 0.0, 0.0, 0.4861], ["Ga", 0.1667, 0.3333, 0.4861], ["Ga", 0.3333, 0.6667, 0.4861], ["Ga", 0.3333, 0.1667, 0.4861], ["Ga", 0.5, 0.5, 0.4861], ["Ga", 0.6667, 0.8333, 0.4861], ["Ga", 0.5, 0.0, 0.4861], ["Ga", 0.6667, 0.3333, 0.4861], ["Ga", 0.8333, 0.6667, 0.4861], ["Ga", 0.8333, 0.1667, 0.4861], ["N", 0.1667, 0.6667, 0.4725], ["N", 0.3333, 1.0, 0.4725], ["N", 0.1667, 0.1667, 0.4725], ["N", 0.3333, 0.5, 0.4725], ["N", 0.5, 0.8333, 0.4725], ["N", 0.5, 0.3333, 0.4725], ["N", 0.6667, 0.6667, 0.4725], ["N", 0.8333, 1.0, 0.4725], ["N", 0.6667, 0.1667, 0.4725], ["N", 0.8333, 0.5, 0.4725], ["N", 0.0, 0.8333, 0.4725], ["N", 1.0, 0.3333, 0.4725], ["Ga", 0.1667, 0.6667, 0.4309], ["Ga", 0.3333, 1.0, 0.4309], ["Ga", 0.1667, 0.1667, 0.4309], ["Ga", 0.3333, 0.5, 0.4309], ["Ga", 0.5, 0.8333, 0.4309], ["Ga", 0.5, 0.3333, 0.4309], ["Ga", 0.6667, 0.6667, 0.4309], ["Ga", 0.8333, 1.0, 0.4309], ["Ga", 0.6667, 0.1667, 0.4309], ["Ga", 0.8333, 0.5, 0.4309], ["Ga", 0.0, 0.8333, 0.4309], ["Ga", 1.0, 0.3333, 0.4309], ["N", 0.0, 0.5, 0.4173], ["N", 0.1667, 0.8333, 0.4173], ["N", 0.0, 0.0, 0.4173], ["N", 0.1667, 0.3333, 0.4173], ["N", 0.3333, 0.6667, 0.4173], ["N", 0.3333, 0.1667, 0.4173], ["N", 0.5, 0.5, 0.4173], ["N", 0.6667, 0.8333, 0.4173], ["N", 0.5, 0.0, 0.4173], ["N", 0.6667, 0.3333, 0.4173], ["N", 0.8333, 0.6667, 0.4173], ["N", 0.8333, 0.1667, 0.4173], ["Ga", 0.0, 0.5, 0.3757], ["Ga", 0.1667, 0.8333, 0.3757], ["Ga", 0.0, 0.0, 0.3757], ["Ga", 0.1667, 0.3333, 0.3757], ["Ga", 0.3333, 0.6667, 0.3757], ["Ga", 0.3333, 0.1667, 0.3757], ["Ga", 0.5, 0.5, 0.3757], ["Ga", 0.6667, 0.8333, 0.3757], ["Ga", 0.5, 0.0, 0.3757], ["Ga", 0.6667, 0.3333, 0.3757], ["Ga", 0.8333, 0.6667, 0.3757], ["Ga", 0.8333, 0.1667, 0.3757], ["N", 0.1667, 0.6667, 0.3621], ["N", 0.3333, 1.0, 0.3621], ["N", 0.1667, 0.1667, 0.3621], ["N", 0.3333, 0.5, 0.3621], ["N", 0.5, 0.8333, 0.3621], ["N", 0.5, 0.3333, 0.3621], ["N", 0.6667, 0.6667, 0.3621], ["N", 0.8333, 1.0, 0.3621], ["N", 0.6667, 0.1667, 0.3621], ["N", 0.8333, 0.5, 0.3621], ["N", 0.0, 0.8333, 0.3621], ["N", 1.0, 0.3333, 0.3621], ["H", 0.3333, 1.0, 0.3404], ["H", 0.1667, 0.1667, 0.3404], ["H", 0.3333, 0.5, 0.3404], ["H", 0.5, 0.8333, 0.3404], ["H", 0.6667, 0.6667, 0.3404], ["H", 0.6667, 0.1667, 0.3404], ["H", 0.8333, 0.5, 0.3404], ["H", 0.0, 0.8333, 0.3404], ["H", 1.0, 0.3333, 0.3404], ["Ga", 0.0006, 0.5074, 0.9988], ["Ga", 0.1685, 0.839, 0.9996], ["Ga", 0.0027, 0.0075, 0.0089], ["Ga", 0.1688, 0.3448, 0.9998], ["Ga", 0.3353, 0.6746, 0.9991], ["Ga", 0.3384, 0.1726, 0.0017], ["Ga", 0.5001, 0.5047, 0.0005], ["Ga", 0.673, 0.8392, 0.001], ["Ga", 0.5022, 0.0051, 0.002], ["Ga", 0.6693, 0.3405, 0.9991], ["Ga", 0.833, 0.6708, 0.9982], ["Ga", 0.836, 0.1756, 0.9988], ["N", 0.1672, 0.6722, 0.0138], ["N", 0.334, 0.0046, 0.0147], ["N", 0.1706, 0.1762, 0.0131], ["N", 0.335, 0.5069, 0.0139], ["N", 0.505, 0.8382, 0.0139], ["N", 0.5018, 0.3394, 0.0144], ["N", 0.6688, 0.67, 0.0132], ["N", 0.8364, 0.0096, 0.0147], ["N", 0.6699, 0.1736, 0.0133], ["N", 0.8362, 0.5083, 0.0135], ["N", 0.999, 0.8372, 0.0135], ["N", 0.0018, 0.341, 0.0135], ["Ga", 0.1666, 0.6665, 0.0549], ["Ga", 0.3332, 0.9999, 0.0557], ["Ga", 0.1697, 0.1704, 0.0562], ["Ga", 0.3339, 0.5014, 0.0551], ["Ga", 0.4998, 0.8331, 0.0553], ["Ga", 0.5014, 0.3347, 0.0554], ["Ga", 0.6672, 0.6665, 0.055], ["Ga", 0.8314, 0.0014, 0.0565], ["Ga", 0.6675, 0.1682, 0.055], ["Ga", 0.8341, 0.5009, 0.0548], ["Ga", 0.9997, 0.8309, 0.0559], ["Ga", 0.0001, 0.3347, 0.0548], ["N", 0.0, 0.5, 0.0688], ["N", 0.1667, 0.8333, 0.0688], ["N", 0.0, 0.0, 0.0688], ["N", 0.1667, 0.3333, 0.0688], ["N", 0.3333, 0.6667, 0.0688], ["N", 0.3333, 0.1667, 0.0688], ["N", 0.5, 0.5, 0.0688], ["N", 0.6667, 0.8333, 0.0688], ["N", 0.5, 0.0, 0.0688], ["N", 0.6667, 0.3333, 0.0688], ["N", 0.8333, 0.6667, 0.0688], ["N", 0.8333, 0.1667, 0.0688], ["Ga", 0.0, 0.5, 0.1104], ["Ga", 0.1667, 0.8333, 0.1104], ["Ga", 0.0, 0.0, 0.1104], ["Ga", 0.1667, 0.3333, 0.1104], ["Ga", 0.3333, 0.6667, 0.1104], ["Ga", 0.3333, 0.1667, 0.1104], ["Ga", 0.5, 0.5, 0.1104], ["Ga", 0.6667, 0.8333, 0.1104], ["Ga", 0.5, 0.0, 0.1104], ["Ga", 0.6667, 0.3333, 0.1104], ["Ga", 0.8333, 0.6667, 0.1104], ["Ga", 0.8333, 0.1667, 0.1104], ["N", 0.1667, 0.6667, 0.1241], ["N", 0.3333, 1.0, 0.1241], ["N", 0.1667, 0.1667, 0.1241], ["N", 0.3333, 0.5, 0.1241], ["N", 0.5, 0.8333, 0.1241], ["N", 0.5, 0.3333, 0.1241], ["N", 0.6667, 0.6667, 0.1241], ["N", 0.8333, 1.0, 0.1241], ["N", 0.6667, 0.1667, 0.1241], ["N", 0.8333, 0.5, 0.1241], ["N", 0.0, 0.8333, 0.1241], ["N", 1.0, 0.3333, 0.1241], ["Ga", 0.1667, 0.6667, 0.1657], ["Ga", 0.3333, 1.0, 0.1657], ["Ga", 0.1667, 0.1667, 0.1657], ["Ga", 0.3333, 0.5, 0.1657], ["Ga", 0.5, 0.8333, 0.1657], ["Ga", 0.5, 0.3333, 0.1657], ["Ga", 0.6667, 0.6667, 0.1657], ["Ga", 0.8333, 1.0, 0.1657], ["Ga", 0.6667, 0.1667, 0.1657], ["Ga", 0.8333, 0.5, 0.1657], ["Ga", 0.0, 0.8333, 0.1657], ["Ga", 1.0, 0.3333, 0.1657], ["N", 0.0, 0.5, 0.1793], ["N", 0.1667, 0.8333, 0.1793], ["N", 0.0, 0.0, 0.1793], ["N", 0.1667, 0.3333, 0.1793], ["N", 0.3333, 0.6667, 0.1793], ["N", 0.3333, 0.1667, 0.1793], ["N", 0.5, 0.5, 0.1793], ["N", 0.6667, 0.8333, 0.1793], ["N", 0.5, 0.0, 0.1793], ["N", 0.6667, 0.3333, 0.1793], ["N", 0.8333, 0.6667, 0.1793], ["N", 0.8333, 0.1667, 0.1793], ["Ga", 0.0, 0.5, 0.2209], ["Ga", 0.1667, 0.8333, 0.2209], ["Ga", 0.0, 0.0, 0.2209], ["Ga", 0.1667, 0.3333, 0.2209], ["Ga", 0.3333, 0.6667, 0.2209], ["Ga", 0.3333, 0.1667, 0.2209], ["Ga", 0.5, 0.5, 0.2209], ["Ga", 0.6667, 0.8333, 0.2209], ["Ga", 0.5, 0.0, 0.2209], ["Ga", 0.6667, 0.3333, 0.2209], ["Ga", 0.8333, 0.6667, 0.2209], ["Ga", 0.8333, 0.1667, 0.2209], ["N", 0.1667, 0.6667, 0.2345], ["N", 0.3333, 1.0, 0.2345], ["N", 0.1667, 0.1667, 0.2345], ["N", 0.3333, 0.5, 0.2345], ["N", 0.5, 0.8333, 0.2345], ["N", 0.5, 0.3333, 0.2345], ["N", 0.6667, 0.6667, 0.2345], ["N", 0.8333, 1.0, 0.2345], ["N", 0.6667, 0.1667, 0.2345], ["N", 0.8333, 0.5, 0.2345], ["N", 0.0, 0.8333, 0.2345], ["N", 1.0, 0.3333, 0.2345], ["H", 0.3333, 1.0, 0.2562], ["H", 0.1667, 0.1667, 0.2562], ["H", 0.3333, 0.5, 0.2562], ["H", 0.5, 0.8333, 0.2562], ["H", 0.6667, 0.6667, 0.2562], ["H", 0.6667, 0.1667, 0.2562], ["H", 0.8333, 0.5, 0.2562], ["H", 0.0, 0.8333, 0.2562], ["H", 1.0, 0.3333, 0.2562], ["Hf", 0.4962, 0.3412, 0.9379], ["Hf", 0.7153, 0.7465, 0.713], ["O", 0.7169, 0.8623, 0.963], ["Hf", 0.8616, 0.9494, 0.6589], ["N", 0.7304, 0.9472, 0.6915], ["N", 0.3234, 0.4324, 0.7482], ["O", 0.2485, 0.5454, 0.6882], ["N", 0.1715, 0.5258, 0.9085], ["Y", 0.5083, 0.908, 0.7339], ["Y", 0.5611, 0.8661, 0.9362], ["O", 0.7978, 0.5038, 0.6824], ["O", 0.1479, 0.7868, 0.6387], ["O", 0.5426, 0.5904, 0.8055], ["O", 0.516, 0.5282, 0.6305], ["O", 0.1101, 0.7329, 0.7973], ["O", 0.3733, 0.9518, 0.7597], ["Hf", 0.013, 0.2495, 0.8252], ["O", 0.6798, 0.8577, 0.6357], ["O", 0.0266, 0.1094, 0.6857], ["N", 0.3086, 0.8515, 0.9075], ["Hf", 0.7893, 0.1419, 0.891], ["O", 0.1578, 0.6814, 0.8598], ["O", 0.3585, 0.6811, 0.7999], ["Y", 0.2509, 0.1812, 0.8847], ["Hf", 0.9833, 0.5102, 0.8722], ["O", 0.7379, 0.0706, 0.7459], ["O", 0.6135, 0.1445, 0.6822], ["O", 0.9794, 0.8139, 0.8498], ["O", 0.6407, 0.188, 0.8652], ["N", 0.3346, 0.6774, 0.9592], ["Hf", 0.1603, 0.2487, 0.7677], ["O", 0.0804, 0.6637, 0.6908], ["Hf", 0.1172, 0.8412, 0.8796], ["O", 0.306, 0.1238, 0.6308], ["Y", 0.8136, 0.6865, 0.8202], ["Hf", 0.6074, 0.9734, 0.6606], ["O", 0.3482, 0.3612, 0.9131], ["N", 0.0655, 0.9688, 0.9015], ["O", 0.3373, 0.682, 0.7428], ["N", 0.6329, 0.3174, 0.6389], ["O", 0.878, 0.8374, 0.7897], ["Hf", 0.202, 0.179, 0.6586], ["O", 0.6577, 0.4626, 0.9085], ["O", 0.3507, 0.1733, 0.9619], ["N", 0.9927, 0.5102, 0.9577], ["O", 0.202, 0.0932, 0.7714], ["Y", 0.8993, 0.9501, 0.8659], ["N", 0.669, 0.371, 0.9603], ["Hf", 0.9566, 0.6712, 0.6587], ["O", 0.055, 0.27, 0.7357], ["Y", 0.9301, 0.5815, 0.7261], ["O", 0.8459, 0.6893, 0.9574], ["O", 0.2094, 0.3472, 0.6375], ["O", 0.6481, 0.9087, 0.8011], ["O", 0.491, 0.9964, 0.9627], ["Hf", 0.457, 0.0151, 0.8784], ["O", 0.7957, 0.641, 0.6338], ["O", 0.4759, 0.8634, 0.8582], ["Hf", 0.6354, 0.362, 0.8721], ["Hf", 0.1705, 0.6833, 0.9389], ["Hf", 0.3228, 0.6809, 0.8815], ["O", 0.8567, 0.3583, 0.9027], ["O", 0.9177, 0.9706, 0.7341], ["Y", 0.3618, 0.4183, 0.8294], ["O", 0.2866, 0.012, 0.8624], ["O", 0.1443, 0.217, 0.8487], ["N", 0.3478, 0.6634, 0.6377], ["N", 0.6204, 0.7758, 0.7474], ["N", 0.1855, 0.3846, 0.8006], ["O", 0.0292, 0.0327, 0.6329], ["O", 0.0803, 0.8214, 0.7368], ["O", 0.4665, 0.6802, 0.9091], ["O", 0.6013, 0.041, 0.9095], ["Hf", 0.4589, 0.1601, 0.6604], ["O", 0.4616, 0.3294, 0.8555], ["Hf", 0.2614, 0.7269, 0.6674], ["O", 0.379, 0.5866, 0.8528], ["O", 0.712, 0.7729, 0.8468], ["Hf", 0.4513, 0.6195, 0.7674], ["Hf", 0.192, 0.906, 0.7716], ["O", 0.849, 0.1155, 0.8526], ["Hf", 0.7945, 0.9418, 0.7723], ["N", 0.1709, 0.8509, 0.9599], ["Hf", 0.1942, 0.4893, 0.729], ["Hf", 0.8062, 0.3139, 0.6621], ["Hf", 0.5425, 0.766, 0.829], ["Hf", 0.1481, 0.5741, 0.7978], ["O", 0.2368, 0.0451, 0.6854], ["O", 0.8108, 0.5035, 0.8532], ["O", 0.9588, 0.1317, 0.7905], ["Hf", 0.8266, 0.5184, 0.9372], ["O", 0.4283, 0.8647, 0.6882], ["O", 0.0632, 0.519, 0.758], ["N", 0.8033, 0.1443, 0.6422], ["O", 0.9831, 0.2084, 0.9057], ["O", 0.778, 0.9414, 0.9044], ["Y", 0.899, 0.8993, 0.9361], ["Hf", 0.372, 0.5169, 0.6591], ["Hf", 0.0046, 0.3389, 0.9367], ["O", 0.4671, 0.9986, 0.6355], ["O", 0.0116, 0.4352, 0.8328], ["Hf", 0.3426, 0.0033, 0.9412], ["O", 0.8612, 0.1857, 0.9603], ["N", 0.9088, 0.8143, 0.6824], ["Hf", 0.3371, 0.5171, 0.9345], ["N", 0.4161, 0.3248, 0.6715], ["O", 0.8936, 0.3177, 0.6998], ["O", 0.4768, 0.4909, 0.9609], ["O", 0.4352, 0.1667, 0.9083], ["O", 0.7733, 0.6292, 0.7335], ["Hf", 0.0592, 0.9502, 0.7091], ["O", 0.9913, 0.6506, 0.9043], ["Hf", 0.6226, 0.4828, 0.6599], ["O", 0.1689, 0.3617, 0.9599], ["O", 0.9558, 0.49, 0.6387], ["O", 0.5688, 0.614, 0.6847], ["Hf", 0.873, 0.134, 0.7144]]}, "structure_after_r2scan": {"lattice_angstrom": [[9.567, 5.524, 0.0], [-9.567, 5.524, 0.0], [0.0, 0.0, 47.031]], "sites_fractional": [["Ga", 0.9935, 0.4953, 0.5982], ["Ga", 0.1673, 0.8273, 0.5985], ["Ga", 0.0036, 0.0025, 0.5946], ["Ga", 0.171, 0.3345, 0.5974], ["Ga", 0.3355, 0.6647, 0.5976], ["Ga", 0.3305, 0.1603, 0.5935], ["Ga", 0.502, 0.4999, 0.5931], ["Ga", 0.6664, 0.8328, 0.595], ["Ga", 0.4961, 0.9983, 0.596], ["Ga", 0.659, 0.3268, 0.599], ["Ga", 0.8299, 0.6681, 0.5955], ["Ga", 0.8283, 0.1608, 0.5998], ["N", 0.1638, 0.6602, 0.584], ["N", 0.3282, 0.9912, 0.582], ["N", 0.1677, 0.1693, 0.582], ["N", 0.3332, 0.4986, 0.5822], ["N", 0.4994, 0.8331, 0.5828], ["N", 0.4974, 0.3292, 0.5822], ["N", 0.6676, 0.6688, 0.5811], ["N", 0.8351, 0.0007, 0.5826], ["N", 0.6646, 0.1651, 0.5833], ["N", 0.8273, 0.4973, 0.584], ["N", 0.0033, 0.8325, 0.5836], ["N", 0.9994, 0.3302, 0.5854], ["Ga", 0.1662, 0.6657, 0.5423], ["Ga", 0.3325, 0.9977, 0.541], ["Ga", 0.1668, 0.1678, 0.5408], ["Ga", 0.3325, 0.4999, 0.5412], ["Ga", 0.4996, 0.8333, 0.5415], ["Ga", 0.5007, 0.3327, 0.541], ["Ga", 0.6675, 0.6678, 0.5404], ["Ga", 0.8335, 0.0011, 0.5415], ["Ga", 0.6667, 0.1668, 0.5421], ["Ga", 0.8321, 0.499, 0.5421], ["Ga", 0.0013, 0.8332, 0.5417], ["Ga", 0.9996, 0.3326, 0.5427], ["N", 0.0, 0.5, 0.5277], ["N", 0.1667, 0.8333, 0.5277], ["N", 0.0, 0.0, 0.5277], ["N", 0.1667, 0.3333, 0.5277], ["N", 0.3333, 0.6667, 0.5277], ["N", 0.3333, 0.1667, 0.5277], ["N", 0.5, 0.5, 0.5277], ["N", 0.6667, 0.8333, 0.5277], ["N", 0.5, 0.0, 0.5277], ["N", 0.6667, 0.3333, 0.5277], ["N", 0.8333, 0.6667, 0.5277], ["N", 0.8333, 0.1667, 0.5277], ["Ga", 0.0, 0.5, 0.4861], ["Ga", 0.1667, 0.8333, 0.4861], ["Ga", 0.0, 0.0, 0.4861], ["Ga", 0.1667, 0.3333, 0.4861], ["Ga", 0.3333, 0.6667, 0.4861], ["Ga", 0.3333, 0.1667, 0.4861], ["Ga", 0.5, 0.5, 0.4861], ["Ga", 0.6667, 0.8333, 0.4861], ["Ga", 0.5, 0.0, 0.4861], ["Ga", 0.6667, 0.3333, 0.4861], ["Ga", 0.8333, 0.6667, 0.4861], ["Ga", 0.8333, 0.1667, 0.4861], ["N", 0.1667, 0.6667, 0.4725], ["N", 0.3333, 1.0, 0.4725], ["N", 0.1667, 0.1667, 0.4725], ["N", 0.3333, 0.5, 0.4725], ["N", 0.5, 0.8333, 0.4725], ["N", 0.5, 0.3333, 0.4725], ["N", 0.6667, 0.6667, 0.4725], ["N", 0.8333, 1.0, 0.4725], ["N", 0.6667, 0.1667, 0.4725], ["N", 0.8333, 0.5, 0.4725], ["N", 0.0, 0.8333, 0.4725], ["N", 1.0, 0.3333, 0.4725], ["Ga", 0.1667, 0.6667, 0.4309], ["Ga", 0.3333, 1.0, 0.4309], ["Ga", 0.1667, 0.1667, 0.4309], ["Ga", 0.3333, 0.5, 0.4309], ["Ga", 0.5, 0.8333, 0.4309], ["Ga", 0.5, 0.3333, 0.4309], ["Ga", 0.6667, 0.6667, 0.4309], ["Ga", 0.8333, 1.0, 0.4309], ["Ga", 0.6667, 0.1667, 0.4309], ["Ga", 0.8333, 0.5, 0.4309], ["Ga", 0.0, 0.8333, 0.4309], ["Ga", 1.0, 0.3333, 0.4309], ["N", 0.0, 0.5, 0.4173], ["N", 0.1667, 0.8333, 0.4173], ["N", 0.0, 0.0, 0.4173], ["N", 0.1667, 0.3333, 0.4173], ["N", 0.3333, 0.6667, 0.4173], ["N", 0.3333, 0.1667, 0.4173], ["N", 0.5, 0.5, 0.4173], ["N", 0.6667, 0.8333, 0.4173], ["N", 0.5, 0.0, 0.4173], ["N", 0.6667, 0.3333, 0.4173], ["N", 0.8333, 0.6667, 0.4173], ["N", 0.8333, 0.1667, 0.4173], ["Ga", 0.0, 0.5, 0.3757], ["Ga", 0.1667, 0.8333, 0.3757], ["Ga", 0.0, 0.0, 0.3757], ["Ga", 0.1667, 0.3333, 0.3757], ["Ga", 0.3333, 0.6667, 0.3757], ["Ga", 0.3333, 0.1667, 0.3757], ["Ga", 0.5, 0.5, 0.3757], ["Ga", 0.6667, 0.8333, 0.3757], ["Ga", 0.5, 0.0, 0.3757], ["Ga", 0.6667, 0.3333, 0.3757], ["Ga", 0.8333, 0.6667, 0.3757], ["Ga", 0.8333, 0.1667, 0.3757], ["N", 0.1667, 0.6667, 0.3621], ["N", 0.3333, 1.0, 0.3621], ["N", 0.1667, 0.1667, 0.3621], ["N", 0.3333, 0.5, 0.3621], ["N", 0.5, 0.8333, 0.3621], ["N", 0.5, 0.3333, 0.3621], ["N", 0.6667, 0.6667, 0.3621], ["N", 0.8333, 1.0, 0.3621], ["N", 0.6667, 0.1667, 0.3621], ["N", 0.8333, 0.5, 0.3621], ["N", 0.0, 0.8333, 0.3621], ["N", 1.0, 0.3333, 0.3621], ["H", 0.3333, 1.0, 0.3404], ["H", 0.1667, 0.1667, 0.3404], ["H", 0.3333, 0.5, 0.3404], ["H", 0.5, 0.8333, 0.3404], ["H", 0.6667, 0.6667, 0.3404], ["H", 0.6667, 0.1667, 0.3404], ["H", 0.8333, 0.5, 0.3404], ["H", 0.0, 0.8333, 0.3404], ["H", 1.0, 0.3333, 0.3404], ["Ga", 0.9971, 0.5027, 0.9985], ["Ga", 0.1686, 0.836, 0.9992], ["Ga", 0.0017, 0.0019, 0.0091], ["Ga", 0.1665, 0.3409, 0.999], ["Ga", 0.3339, 0.6702, 0.9984], ["Ga", 0.3377, 0.1684, 0.0011], ["Ga", 0.4986, 0.5009, 0.0001], ["Ga", 0.672, 0.8357, 0.9997], ["Ga", 0.5026, 0.0008, 0.0016], ["Ga", 0.6682, 0.3371, 0.9982], ["Ga", 0.832, 0.6679, 0.9992], ["Ga", 0.8372, 0.1695, 0.9987], ["N", 0.1658, 0.6679, 0.0134], ["N", 0.335, 0.002, 0.0145], ["N", 0.1696, 0.1726, 0.0126], ["N", 0.333, 0.5023, 0.0135], ["N", 0.504, 0.834, 0.0136], ["N", 0.5006, 0.3357, 0.014], ["N", 0.6662, 0.6671, 0.0132], ["N", 0.8352, 0.0037, 0.0148], ["N", 0.671, 0.17, 0.0127], ["N", 0.8337, 0.5035, 0.0138], ["N", 0.0004, 0.8338, 0.0141], ["N", 0.0005, 0.3372, 0.0133], ["Ga", 0.1664, 0.6659, 0.0545], ["Ga", 0.3335, 0.9997, 0.0555], ["Ga", 0.1698, 0.1705, 0.0559], ["Ga", 0.3336, 0.501, 0.0548], ["Ga", 0.4998, 0.8325, 0.0549], ["Ga", 0.5014, 0.3345, 0.0551], ["Ga", 0.6665, 0.6663, 0.0548], ["Ga", 0.8308, 0.0006, 0.0563], ["Ga", 0.6676, 0.168, 0.0545], ["Ga", 0.8336, 0.5, 0.0547], ["Ga", 1.0, 0.8303, 0.056], ["Ga", 0.9999, 0.3345, 0.0546], ["N", 0.0, 0.5, 0.0688], ["N", 0.1667, 0.8333, 0.0688], ["N", 0.0, 0.0, 0.0688], ["N", 0.1667, 0.3333, 0.0688], ["N", 0.3333, 0.6667, 0.0688], ["N", 0.3333, 0.1667, 0.0688], ["N", 0.5, 0.5, 0.0688], ["N", 0.6667, 0.8333, 0.0688], ["N", 0.5, 0.0, 0.0688], ["N", 0.6667, 0.3333, 0.0688], ["N", 0.8333, 0.6667, 0.0688], ["N", 0.8333, 0.1667, 0.0688], ["Ga", 0.0, 0.5, 0.1104], ["Ga", 0.1667, 0.8333, 0.1104], ["Ga", 0.0, 0.0, 0.1104], ["Ga", 0.1667, 0.3333, 0.1104], ["Ga", 0.3333, 0.6667, 0.1104], ["Ga", 0.3333, 0.1667, 0.1104], ["Ga", 0.5, 0.5, 0.1104], ["Ga", 0.6667, 0.8333, 0.1104], ["Ga", 0.5, 0.0, 0.1104], ["Ga", 0.6667, 0.3333, 0.1104], ["Ga", 0.8333, 0.6667, 0.1104], ["Ga", 0.8333, 0.1667, 0.1104], ["N", 0.1667, 0.6667, 0.1241], ["N", 0.3333, 1.0, 0.1241], ["N", 0.1667, 0.1667, 0.1241], ["N", 0.3333, 0.5, 0.1241], ["N", 0.5, 0.8333, 0.1241], ["N", 0.5, 0.3333, 0.1241], ["N", 0.6667, 0.6667, 0.1241], ["N", 0.8333, 1.0, 0.1241], ["N", 0.6667, 0.1667, 0.1241], ["N", 0.8333, 0.5, 0.1241], ["N", 0.0, 0.8333, 0.1241], ["N", 1.0, 0.3333, 0.1241], ["Ga", 0.1667, 0.6667, 0.1657], ["Ga", 0.3333, 1.0, 0.1657], ["Ga", 0.1667, 0.1667, 0.1657], ["Ga", 0.3333, 0.5, 0.1657], ["Ga", 0.5, 0.8333, 0.1657], ["Ga", 0.5, 0.3333, 0.1657], ["Ga", 0.6667, 0.6667, 0.1657], ["Ga", 0.8333, 1.0, 0.1657], ["Ga", 0.6667, 0.1667, 0.1657], ["Ga", 0.8333, 0.5, 0.1657], ["Ga", 0.0, 0.8333, 0.1657], ["Ga", 1.0, 0.3333, 0.1657], ["N", 0.0, 0.5, 0.1793], ["N", 0.1667, 0.8333, 0.1793], ["N", 0.0, 0.0, 0.1793], ["N", 0.1667, 0.3333, 0.1793], ["N", 0.3333, 0.6667, 0.1793], ["N", 0.3333, 0.1667, 0.1793], ["N", 0.5, 0.5, 0.1793], ["N", 0.6667, 0.8333, 0.1793], ["N", 0.5, 0.0, 0.1793], ["N", 0.6667, 0.3333, 0.1793], ["N", 0.8333, 0.6667, 0.1793], ["N", 0.8333, 0.1667, 0.1793], ["Ga", 0.0, 0.5, 0.2209], ["Ga", 0.1667, 0.8333, 0.2209], ["Ga", 0.0, 0.0, 0.2209], ["Ga", 0.1667, 0.3333, 0.2209], ["Ga", 0.3333, 0.6667, 0.2209], ["Ga", 0.3333, 0.1667, 0.2209], ["Ga", 0.5, 0.5, 0.2209], ["Ga", 0.6667, 0.8333, 0.2209], ["Ga", 0.5, 0.0, 0.2209], ["Ga", 0.6667, 0.3333, 0.2209], ["Ga", 0.8333, 0.6667, 0.2209], ["Ga", 0.8333, 0.1667, 0.2209], ["N", 0.1667, 0.6667, 0.2345], ["N", 0.3333, 1.0, 0.2345], ["N", 0.1667, 0.1667, 0.2345], ["N", 0.3333, 0.5, 0.2345], ["N", 0.5, 0.8333, 0.2345], ["N", 0.5, 0.3333, 0.2345], ["N", 0.6667, 0.6667, 0.2345], ["N", 0.8333, 1.0, 0.2345], ["N", 0.6667, 0.1667, 0.2345], ["N", 0.8333, 0.5, 0.2345], ["N", 0.0, 0.8333, 0.2345], ["N", 1.0, 0.3333, 0.2345], ["H", 0.3333, 1.0, 0.2562], ["H", 0.1667, 0.1667, 0.2562], ["H", 0.3333, 0.5, 0.2562], ["H", 0.5, 0.8333, 0.2562], ["H", 0.6667, 0.6667, 0.2562], ["H", 0.6667, 0.1667, 0.2562], ["H", 0.8333, 0.5, 0.2562], ["H", 0.0, 0.8333, 0.2562], ["H", 1.0, 0.3333, 0.2562], ["Hf", 0.4919, 0.3345, 0.9375], ["Hf", 0.7276, 0.7362, 0.7158], ["O", 0.7119, 0.8637, 0.9616], ["Hf", 0.8585, 0.8926, 0.6581], ["N", 0.7438, 0.9326, 0.6886], ["N", 0.3199, 0.4192, 0.7466], ["O", 0.2632, 0.5444, 0.6877], ["N", 0.1617, 0.5113, 0.9091], ["Y", 0.5126, 0.8969, 0.7327], ["Y", 0.55, 0.8519, 0.9344], ["O", 0.8012, 0.4931, 0.6823], ["O", 0.1527, 0.78, 0.6386], ["O", 0.5364, 0.5779, 0.8049], ["O", 0.5313, 0.5255, 0.6314], ["O", 0.1232, 0.7272, 0.7965], ["O", 0.3834, 0.9461, 0.7593], ["Hf", 0.0101, 0.2398, 0.8238], ["O", 0.6835, 0.8516, 0.6341], ["O", 0.0357, 0.0906, 0.6879], ["N", 0.297, 0.8401, 0.9072], ["Hf", 0.7711, 0.131, 0.8885], ["O", 0.1416, 0.6701, 0.86], ["O", 0.3552, 0.6691, 0.798], ["Y", 0.2401, 0.1701, 0.8838], ["Hf", 0.9638, 0.4999, 0.8695], ["O", 0.7394, 0.0573, 0.7439], ["O", 0.6209, 0.14, 0.682], ["O", 0.9507, 0.7842, 0.852], ["O", 0.6253, 0.1705, 0.8632], ["N", 0.3313, 0.6703, 0.9585], ["Hf", 0.16, 0.2364, 0.7654], ["O", 0.0905, 0.6478, 0.6901], ["Hf", 0.095, 0.8286, 0.8812], ["O", 0.3049, 0.1141, 0.6314], ["Y", 0.7754, 0.6581, 0.8209], ["Hf", 0.6274, 0.9727, 0.6591], ["O", 0.339, 0.3491, 0.9129], ["N", 0.0472, 0.9654, 0.9005], ["O", 0.3366, 0.6688, 0.7414], ["N", 0.6275, 0.3093, 0.6393], ["O", 0.8597, 0.8203, 0.7928], ["Hf", 0.2014, 0.1689, 0.6597], ["O", 0.6519, 0.4552, 0.9084], ["O", 0.3475, 0.1646, 0.9614], ["N", 0.9842, 0.502, 0.9574], ["O", 0.1849, 0.0671, 0.759], ["Y", 0.8726, 0.9246, 0.865], ["N", 0.6633, 0.359, 0.9593], ["Hf", 0.9645, 0.6603, 0.6599], ["O", 0.0543, 0.2576, 0.7351], ["Y", 0.9344, 0.5758, 0.7261], ["O", 0.8395, 0.6792, 0.9603], ["O", 0.2157, 0.3384, 0.6374], ["O", 0.6428, 0.9043, 0.8014], ["O", 0.4928, 0.9894, 0.9624], ["Hf", 0.4393, 0.0001, 0.8769], ["O", 0.8308, 0.6959, 0.6354], ["O", 0.4572, 0.8504, 0.8566], ["Hf", 0.6182, 0.3427, 0.873], ["Hf", 0.1654, 0.6781, 0.9393], ["Hf", 0.306, 0.6664, 0.8806], ["O", 0.8509, 0.3431, 0.8996], ["O", 0.9076, 0.9452, 0.7347], ["Y", 0.3537, 0.4091, 0.829], ["O", 0.266, 0.9958, 0.8625], ["O", 0.1447, 0.2173, 0.848], ["N", 0.3503, 0.6536, 0.6369], ["N", 0.6191, 0.7653, 0.7476], ["N", 0.1811, 0.373, 0.7991], ["O", 0.0223, 0.0231, 0.634], ["O", 0.0906, 0.8028, 0.7367], ["O", 0.4534, 0.6662, 0.9073], ["O", 0.5836, 0.0306, 0.9084], ["Hf", 0.454, 0.1394, 0.6617], ["O", 0.4521, 0.3162, 0.8546], ["Hf", 0.2728, 0.726, 0.6669], ["O", 0.3583, 0.5749, 0.851], ["O", 0.6837, 0.7525, 0.8476], ["Hf", 0.4478, 0.605, 0.7661], ["Hf", 0.2009, 0.894, 0.7705], ["O", 0.8463, 0.1067, 0.8518], ["Hf", 0.7897, 0.9309, 0.773], ["N", 0.1772, 0.8483, 0.9597], ["Hf", 0.1917, 0.4786, 0.7273], ["Hf", 0.8053, 0.3071, 0.6621], ["Hf", 0.5249, 0.7568, 0.8274], ["Hf", 0.1441, 0.5591, 0.7966], ["O", 0.2502, 0.0392, 0.6859], ["O", 0.7879, 0.4829, 0.8519], ["O", 0.9614, 0.1168, 0.79], ["Hf", 0.821, 0.5249, 0.9379], ["O", 0.4402, 0.8644, 0.6872], ["O", 0.0615, 0.5073, 0.7568], ["N", 0.7964, 0.1469, 0.6393], ["O", 0.9626, 0.1842, 0.9079], ["O", 0.7537, 0.9368, 0.9024], ["Y", 0.9079, 0.9935, 0.9347], ["Hf", 0.3773, 0.5105, 0.6588], ["Hf", 0.9989, 0.3401, 0.9352], ["O", 0.469, 0.9874, 0.6357], ["O", 0.0029, 0.424, 0.8312], ["Hf", 0.348, 0.9993, 0.9407], ["O", 0.8758, 0.1669, 0.9606], ["N", 0.9263, 0.7957, 0.6877], ["Hf", 0.3304, 0.5066, 0.9336], ["N", 0.4143, 0.3169, 0.6727], ["O", 0.9049, 0.3028, 0.6978], ["O", 0.4712, 0.4825, 0.9606], ["O", 0.4327, 0.163, 0.9066], ["O", 0.769, 0.6072, 0.7363], ["Hf", 0.076, 0.9523, 0.713], ["O", 0.9771, 0.6349, 0.9044], ["Hf", 0.6147, 0.465, 0.6627], ["O", 0.1604, 0.3542, 0.9591], ["O", 0.9504, 0.4841, 0.6373], ["O", 0.5831, 0.6123, 0.6854], ["Hf", 0.8769, 0.1172, 0.7126]]}, "definitions": "The barrier for holes is the channel's valence edge less the insulator's, and that for electrons is the insulator's conduction edge less the channel's. By our own rule, the glass's valence edge passes over one filled level for every 20 anions, which in oxides usually puts it 0.2 to 0.7 eV under the highest, and with nitrogen can put it further. Its conduction edge passes over up to as many empty levels that are spread over fewer than ten atoms.", "run_times": ["r²SCAN and HSE06 on the channel's crystal (4 atoms): 11 s on 16 vCPUs (Intel Xeon).", "melt, quench and vibrations of the glass with PET-MAD, 6 runs (101 atoms): 1,137 to 1,659 s each on 4 vCPUs (AMD EPYC, Intel Xeon).", "r²SCAN relaxation of the glass in the DFT code, 6 runs (101 atoms): 248 to 1,466 s each on 16 vCPUs (Intel Xeon).", "levels of the glass in the DFT code, once with HSE06 and twice with dielectric-dependent PBE0, 6 runs (101 atoms): 626 to 1,851 s each on 16 vCPUs (Intel Xeon).", "melt and quench of the insulator on the channel with PET-MAD, 10 runs (285 atoms): 1,179 to 1,441 s each on 16 vCPUs (AMD EPYC, Intel Xeon).", "r²SCAN relaxation of the stack in the DFT code, 10 runs (375 atoms): 516 to 1,378 s each on 16 vCPUs (Intel Xeon)."]}